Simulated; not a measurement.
{"formula": "RhV4S8", "space_group": "P-1", "property": "altermagnetism and spin splitting", "method": {"name": "r²SCAN", "program": "dft", "known_error": "Its classing of a given order agreed with a second analysis for all 137 antiferromagnets in our tests, so it is as sure as the calculated order and structure."}, "notes": ["These values belong to the calculated collinear order, which may well not be the real one, and another order would have others.", "The remaining notes are on the crystal's structure and ground state.", "r²SCAN can give a metal moments that are too large, or that the real one lacks, and can choose the wrong order."], "caution": "The crystal's structure or ground state is in some doubt; see the notes after the results.", "values": {"is_altermagnet": false, "largest_spin_moment_within_a_sphere_μB": 1.41}, "structure": {"cell": {"a": 6.446, "b": 6.558, "c": 6.759, "alpha": 104.55, "beta": 106.05, "gamma": 116.4}, "sites": [["Rh", "1a", 0, 0, 0], ["V", "2i", 0.2121, 0.7058, 0.4834], ["V", "2i", 0.2365, 0.7217, 0.9772], ["S", "2i", 0.2138, 0.4492, 0.1692], ["S", "2i", 0.2186, 0.4478, 0.6657], ["S", "2i", 0.2856, 0.027, 0.8274], ["S", "2i", 0.3049, 0.0186, 0.3218]], "relaxed_in": "r²SCAN", "starting_structure": "a calculated one from the Alexandria database"}, "ground_state": {"method": "r²SCAN", "program": "dft", "energy_above_hull_meV_per_atom": 18, "magnetic_order": "antiferromagnetic"}, "notes_on_the_results": {"notes": ["In the calculated order, spins are parallel out to 3.27 Å, and opposed in all of the V2–V2 pairs at 3.31 Å and in all of the V1–V2 pairs at 3.49 Å. An element's sites are numbered as they come in the structure. The real crystal's pattern can be another.", "It isn't an altermagnet, since a translation takes one spin's atoms to the other's, which makes the two spins' bands the same at every k-point. None of the orders that were searched is one.", "The remaining notes are on the crystal's structure and ground state.", "The crystal's relaxation began in space group C2/m with 13 atoms in the primitive cell, and didn't keep that symmetry.", "The ground state's bands, in r²SCAN, touch or overlap only slightly, and that functional can close a real gap."]}}